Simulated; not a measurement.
{"formula": "RbMnZrF7", "space_group": "Cmcm", "property": "magnetocrystalline anisotropy and orbital moments", "method": {"name": "r²SCAN with spin–orbit coupling, in the projected form, by second variation", "program": "dft", "known_error": "On insulators with first-row d³ or high-spin d⁵ ions in our tests, it missed the measured anisotropy by up to 0.35 meV per magnetic atom. On eight of those in the DFT code, second variation missed by up to 0.13 meV, which was half of that crystal's measured value, and gave the wrong sign for one with a tiny anisotropy. r²SCAN has no unique form for spins that can tilt. On 60 random magnets with small cells, in the DFT code but with older PAW data and coarser k-meshes, the spin–orbit part in its multicollinear form, which we trust less, differed from the projected form's by a median of 21%, and had the other sign for 6. In the projected form, second variation came within 10% of self-consistent runs for 56 of the 58 of those that had both."}, "notes": ["These values belong to the calculated collinear order, which may well not be the real one, and another order would have others.", "In the calculated order, spins are opposed in half of the Mn–Mn pairs at 5.48 Å and in half at 5.91 Å. The real crystal's pattern can be another.", "Spin–orbit coupling is added to the collinear state by second variation. In r²SCAN the spin moments within atomic spheres are Mn ±4.29 μB. This calculation leaves out the U, so its moments and gap differ from the ground state's. Without spin–orbit coupling, and on a rough k-mesh, the gap is about 4.0 eV.", "The anisotropy is for 0 K, and includes the dipolar energy.", "The remaining notes are on the crystal's structure and ground state.", "A measured crystal that otherwise matches it is reported with a distortion to a lower symmetry, which the calculated one lacks.", "In our tests on five chlorides and bromides, the gap in r²SCAN with a U was up to 1.5 eV too narrow. We have tested no fluoride, whose gap may be several eV too narrow.", "r²SCAN+U can choose the wrong magnetic order, or give one to a crystal that really has none."], "caution": "Some of these results are doubtful; see the notes after them.", "values": {"anisotropy_constant_MJ_per_m3": 0.0091, "anisotropy_energy_meV_per_magnetic_atom": 0.0086, "easy_axis": "[1 0.03 0.98]", "hard_axis": "[1 0.35 −0.67]", "direction_is_clear_of_the_known_error": false}, "structure": {"cell": {"a": 6.669, "b": 10.957, "c": 8.31}, "sites": [["Rb", "4a", 0, 0, 0], ["Mn", "4c", 0, 0.3083, 0.25], ["Zr", "4c", 0, 0.6917, 0.25], ["F", "4c", 0, 0.505, 0.25], ["F", "8f", 0, 0.2983, 0.5061], ["F", "8g", 0.1829, 0.8487, 0.25], ["F", "8g", 0.1984, 0.1419, 0.25]], "relaxed_in": "r²SCAN+U (U = 1.7 eV on Mn)", "starting_structure": "a measured one from the Crystallography Open Database"}, "ground_state": {"method": "r²SCAN+U", "program": "dft", "energy_above_hull_meV_per_atom": 0, "magnetic_order": "antiferromagnetic", "kind_of_order_is_decided_in_this_method": false}, "notes_on_the_results": {"notes": ["The easiest direction comes out as [1 0.03 0.98]. Spins along [−0.59 1 0.33] cost 0.0086 meV per magnetic atom more, and along [1 0.35 −0.67], the hardest, 0.0462. The barrier between the first two is K = 0.0091 MJ/m³. K is less than semilocal functionals usually miss by in an insulator, so which direction is easier isn't settled. The order has less symmetry than the crystal, and these directions are for one of its domains.", "In meV per magnetic atom, the energy along [−0.59 1 0.33] less that along [1 0.03 0.98] is made of −0.0009 from spin–orbit coupling in second variation and +0.0095 from the dipolar fields between the atoms (without a sample's shape). Half the change in each element's spin–orbit energy is Rb +0.0002, Mn +0.0041, Zr −0.0015, F −0.0037. That splits what two elements cause together equally between them, and would add up to the first part if second order were exact.", "Orbital moments projected on orthogonalised (Löwdin) atomic orbitals are all under 0.002 μB.", "The elements' parts nearly cancel, so second variation may be far off a self-consistent result.", "The dipolar part is summed over the spin density of the run without spin–orbit coupling. It leaves out each atom's field on itself, taking an atom to be all the points that lie nearest to it. With touching spheres as the atoms, it would be +0.0075 meV per magnetic atom, in place of +0.0095.", "In its projected form, r²SCAN sees the spin density only along the direction that is being tested, so a tilt of the spins away from that direction has no exchange field.", "The finest k-mesh has 192 points, with a smearing of 0.05 eV. The directions are compared by their free energies at that smearing. The PAW data and the cutoff, of 627 eV, are the defaults of the DFT code.", "The remaining notes are on the crystal's structure and ground state.", "The crystal's relaxation began in space group P2_1/m with 20 atoms in the primitive cell, and ended within 0.03 Å of the higher symmetry of space group Cmcm.", "The magnetic order is undecided, since the lowest states are too close to rank with confidence.", "The gap depends on the order: in r²SCAN+U and on the same k-points, another state, with a net moment of 5.0 μB per formula unit, has a gap that is 0.28 eV narrower."]}, "run_times": {"this_property": ["r²SCAN single point (40 atoms, 24 k-points, spin-polarised): 22 s on 8 vCPUs (Intel Xeon).", "NumPy and SciPy, dipolar sum over the spin density: 23 s on 8 vCPUs (Intel Xeon).", "r²SCAN single point with force-theorem magnetic anisotropy, continued from the converged state, 2 runs (40 atoms, 24 k-points, spin-polarised): 1.8 min and 6.6 min (192-point k-mesh for the non-self-consistent bands) on 8 vCPUs (Intel Xeon).", "Together these used 73 vCPU-minutes."]}}